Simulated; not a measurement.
{"step": "Ru(C2H5)Cp(CO)* → RuCp(CO)* + C2H5*", "abbreviations": {"Cp": "cyclopentadienyl, C5H5"}, "face": "Ru(10-11)", "about": "Part of a network of reactions for the thermal atomic layer deposition of Ru on itself. The slab was cut from the crystal at rev-vdW-DF2's lattice (a = 2.711, c = 4.276 Å), and is 6.5 Å thick, with its lowest 50% of atoms held. In rev-vdW-DF2 its surface energy is 10% above that of the lowest face that was tried, (0001). In rev-vdW-DF2's tests of this slab with Cl, CO and an adatom, a finer k-mesh than the energies' moved an energy of adsorption by up to 0.02 eV (1.0%), a wider cell (where the site was the same) by 0.008 eV (0.4%), and more held layers by 0.09 eV (4.8%), where the percentages are of those energies' mean size.", "method": "Plane-wave PAW DFT in our DFT code. rev-vdW-DF2 made the structures and vibrations, from starts that learned potentials proposed, and r²SCAN+rVV10, optB88-vdW and RPBE are single points on those structures. optB88-vdW is close kin to rev-vdW-DF2, so their agreement shows little, and RPBE has no dispersion, so it binds large fragments too weakly. A star marks what is adsorbed. Each fragment is alone in its cell on a clean face, where a film that grows is crowded and rough. Energies are electronic, with no zero-point energy unless they say so. The slab is Ru96, with its lowest 48 atoms held, in a cell of 1.59 nm² by 25 Å, with a dipole correction. Its k-mesh is 2×2 shifted for structures and 2×2 shifted for energies, which are extrapolated from a Gaussian smearing of 0.2 eV. Each energy had a search for lower electronic states. rev-vdW-DF2's also tested for a magnet, and the other methods have spin only where it found one. Wavenumbers are with the slab held still, so by the reduced mass the stretch of a bond to one of its atoms is too low, by up to about half where that atom is much the lighter. Reactants and products are each at their lowest found, and apart, from runs that aren't among those timed here. Atoms count as bonded within 1.22 times the sum of their covalent radii plus 0.1 Å, and hollows of different stacking aren't told apart.", "search": "The learned potential PET-MAD began 18 scans and 40 guesses with the bonds half made, and refined the lowest, which it also tried at 24 other places. Another learned potential climbed from 32 copies of the lowest tops. A second search began from a low pose of Ru(C2H5)Cp(CO)* that DFT had relaxed, and DFT also tried pulling that apart. DFT tried 4 of the lowest paths, and a lower one may exist. Moves between sites and conformers are taken to be faster than the step. One calculator jumped between all these structures, which is the likely cause of any warning on its trajectory's energy.", "known_errors": ["Against 15 barriers of small molecules on Ru, Rh, Ir and NiAl, derived from measurements (three are those of functionals that match molecular beams, one of them RPBE), the mean absolute error was 0.41 eV (46% of the mean size) in rev-vdW-DF2, 0.50 (55%) in r²SCAN+rVV10, 0.35 (39%) in optB88-vdW and 0.16 (18%) in RPBE. On average rev-vdW-DF2 put the 7 from the gas 0.56 eV (77%) too low, the 5 splittings on the surface 0.29 eV (31%) too low and the 3 recombinations 0.28 eV (22%) too high. In rev-vdW-DF2, 29 differences between them of over 0.2 eV (0.87 on average) were 58% off, and 86% had the right sign. So rev-vdW-DF2 missed our pass mark (0.2 eV and 25%, with differences under 50% off and 85% right in sign). RPBE met it. Trends between faces are barely tested. No measured case had a halogen, a precursor or a large ligand, or was on Mo or a silicide.", "In all 26 whole reactions that were checked against tabulated enthalpies (of metal halides, carbonyls and RuO₄), all four methods put the way from the gaseous precursor to the film too far uphill, by a mean 1.6 to 1.9 eV a molecule (47% to 57% of the mean size). Their spread doesn't show this error, and how it's shared among the steps is unknown.", "A random 162 steps were searched again on PET-MAD alone, about three times as hard and from another seed. In rev-vdW-DF2 its top was over 0.1 eV lower (about 14% of a typical barrier) in 24, and that much higher in 11. Only 10 of the lower ones were converged saddles that lead to the products, and those were at most 0.5 eV lower.", "As a test of the program alone, VASP made r²SCAN+rVV10 single points on the same structures for 1099 steps of smaller fragments without spin. Its barriers differed from our DFT code's by a mean 0.004 eV (0.6% of their mean size), and by at most 0.03."], "outcome": "The top is a saddle that was converged on DFT's forces, with a negative curvature along its mode. DFT relaxations from its two sides gave the structures before and after it. Those could stop at 0.05 eV/Å, so either may be a shelf and no true minimum.", "top_above_the_reactants_eV": {"rev-vdW-DF2": 0.98, "r²SCAN+rVV10": 1.05, "optB88-vdW": 1.04, "RPBE": 1.2, "range": "0.22 eV, 21% of their mean size (0.07 eV without RPBE)"}, "reaction_energy_eV": {"rev-vdW-DF2": -0.42, "r²SCAN+rVV10": -0.46, "optB88-vdW": -0.41, "RPBE": -0.66, "range": "0.25 eV, 51% of their mean size (0.05 eV without RPBE)", "signs": "agree"}, "rates": {"about": "By transition-state theory, at kT/h over the highest in free energy of the top and the two sides, with no tunnelling, diffusion or count of equivalent paths. Where two fragments meet, a constant is per site, and is to be multiplied by both coverages. The adsorbate's atoms vibrate harmonically on a rigid slab, with imaginary modes and those under 50 cm⁻¹ raised to that, which understates the entropy of what is loosely bound.", "°C": [200, 300, 400], "forward": {"rev-vdW-DF2_zero_point_change_to_the_top_eV": -0.09, "rev-vdW-DF2_prefactor_over_the_top_at_300_°C_per_s": "5.0e+11", "log10_rate_constant_per_s": {"rev-vdW-DF2": [2.2, 3.9, 5.0], "r²SCAN+rVV10": [1.5, 3.3, 4.6], "optB88-vdW": [1.6, 3.4, 4.6], "RPBE": [-0.1, 1.9, 3.4], "range": [2.3, 2.0, 1.6], "range_without_RPBE": [0.7, 0.6, 0.4]}}, "backward": {"rev-vdW-DF2_zero_point_change_to_the_top_eV": -0.13, "rev-vdW-DF2_prefactor_over_the_top_at_300_°C_per_s": "9.4e+11", "log10_rate_constant_per_s": {"rev-vdW-DF2": [-1.7, 0.7, 2.5], "r²SCAN+rVV10": [-2.8, -0.2, 1.6], "optB88-vdW": [-2.2, 0.3, 2.1], "RPBE": [-6.5, -3.3, -1.0], "range": [4.8, 4.0, 3.5], "range_without_RPBE": [1.1, 0.9, 0.9]}}}, "in_rev-vdW-DF2": {"apart": {"Ru(C2H5)Cp(CO)*": "Ru to 4 Ru; C to 1 Ru (×5); C to 2 Ru; O to 1 Ru", "RuCp(CO)*": "Ru to 4 Ru; C to 3 Ru; O to 1 Ru", "C2H5*": "C to 3 Ru; H to 1 Ru (×2)"}, "along_the_path": {"before": {"eV_against_the_top_on_the_structures_mesh": -0.2, "parting_Ru1–C2_Å": 2.14, "bonded": "Ru to 4 Ru; C to 1 Ru (×2); H to 1 Ru (×2); C to 2 Ru; C to 3 Ru; O to 1 Ru"}, "top": {"eV_against_the_top_on_the_structures_mesh": 0.0, "parting_Ru1–C2_Å": 2.36, "bonded": "Ru to 4 Ru; C to 1 Ru (×2); C to 2 Ru; H to 1 Ru; C to 3 Ru; O to 1 Ru"}, "after": {"eV_against_the_top_on_the_structures_mesh": -0.42, "parting_Ru1–C2_Å": 3.11, "bonded": "Ru to 4 Ru; C to 2 Ru (×2); H to 1 Ru (×2); C to 1 Ru; C to 3 Ru; O to 1 Ru"}}, "at_the_top": {"bonds_to_the_slab_Å": {"Ru1–Ru(s)": [2.58, 2.64, 2.77, 2.79], "C2–Ru(s)": [2.21], "C11–Ru(s)": [2.22], "C13–Ru(s)": [2.17, 2.27], "H14–Ru(s)": [1.95], "C19–Ru(s)": [2.18, 2.21, 2.27], "O20–Ru(s)": [2.2]}, "own_bonds_Å": {"Ru1–C2": 2.36, "C2–H3": 1.15, "C2–C5": 1.53, "Ru1–C9": 2.25, "C9–C11": 1.47, "C11–C13": 1.47, "C13–H14": 1.16, "Ru1–C15": 2.33, "C13–C15": 1.5, "Ru1–C17": 2.17, "C9–C17": 1.44, "C15–C17": 1.42, "Ru1–C19": 1.97, "C19–O20": 1.25}, "bader_charge_e": -0.8, "bader_charges_e": {"Ru1": 0.5, "C2": -0.27, "C5": -0.01, "C9": -0.11, "C11": -0.12, "C13": -0.21, "C15": -0.09, "C17": -0.1, "C19": 0.37, "O20": -1.07}, "work_function_eV": {"clean": 5.2, "with_it": 4.37}, "d_band_centre_of_the_bonded_atoms_when_clean_eV": -1.38, "largest_move_of_a_slab_atom_Å": 0.16, "wavenumbers_cm-1": "260i 68 92 96 123 132 156 159 170 202 210 262 282 288 310 321 331 371 406 512 543 545 569 730 761 780 793 801 818 850 888 915 924 965 977 1025 1049 1090 1107 1121 1150 1236 1279 1287 1351 1361 1362 1371 1401 1443 2244 2355 2644 2929 2994 3000 3011 3094 3105 3118", "structure_Å": "Ru1 0.00 0.00 1.83; C2 -2.17 -0.85 2.21; H3 -2.98 -1.53 1.76; H4 -2.74 -0.08 2.76; C5 -1.35 -1.75 3.14; H6 -1.19 -2.74 2.69; H7 -0.32 -1.38 3.40; H8 -1.84 -1.85 4.12; C9 -0.68 1.66 3.20; H10 -1.59 1.51 3.78; C11 -0.53 2.73 2.20; H12 -1.18 3.61 2.22; C13 0.89 2.78 1.83; H14 1.42 3.80 1.97; C15 1.51 1.62 2.55; H16 2.58 1.41 2.53; C17 0.62 1.16 3.56; H18 0.87 0.57 4.44; C19 1.42 -1.31 1.45; O20 2.23 -1.97 2.14; Ru(s) 1.85 0.16 -0.23; Ru(s) 0.13 -1.90 -0.21; Ru(s) -0.21 1.94 0.15; Ru(s) -1.97 -0.24 0.09; Ru(s) 1.58 3.99 0.04; Ru(s) 2.77 -2.37 0.05"}}, "notes": ["Whatever has over nine atoms other than H is in a wider cell than the rest. Each energy is taken against its own cell's clean slab."], "doubts": ["Some of these results are doubtful; see the notes after them."], "notes_on_the_results": {"doubts": ["Ru(C2H5)Cp(CO)* is 0.73 eV higher in rev-vdW-DF2 in the lowest pose found with no bond past the usual limit."]}, "run_times": ["a search for a fragment's poses with the learned potential PET-MAD (116 atoms): 856 s on 16 vCPUs (AMD EPYC).", "a search for a step's saddles with the learned potential PET-MAD, 2 runs (116 atoms): 1,933 to 2,157 s each on 16 vCPUs (AMD EPYC, Intel Xeon).", "rev-vdW-DF2 search for a saddle and its ends in our DFT code, with the learned potential PET-MAD choosing the steps, 4 runs (116 atoms): 1,605 to 5,697 s each on 16 vCPUs (AMD EPYC, Intel Xeon).", "rev-vdW-DF2 relaxation of a slab in our DFT code (96 atoms): 107 s on 16 vCPUs (Intel Xeon).", "rev-vdW-DF2 single point on a slab in our DFT code, with a search for lower electronic states, 3 runs (96 to 116 atoms): 45 to 614 s each on 16 vCPUs (AMD EPYC, Intel Xeon).", "r²SCAN+rVV10 single point on a slab in our DFT code, with a search for lower electronic states, 2 runs (96 to 116 atoms): 422 to 487 s each on 16 vCPUs (Intel Xeon).", "optB88-vdW single point on a slab in our DFT code, with a search for lower electronic states, 2 runs (96 to 116 atoms): 58 to 84 s each on 16 vCPUs (AMD EPYC).", "RPBE single point on a slab in our DFT code, with a search for lower electronic states, 2 runs (96 to 116 atoms): 39 to 117 s each on 16 vCPUs (AMD EPYC).", "searches for saddles and their ends with a learned potential, and not DFT (116 atoms): 28 s on one shared H100.", "rev-vdW-DF2 force constants of an adsorbate by finite differences in our DFT code, 4 runs (116 atoms): 1,192 to 1,922 s each on 16 vCPUs (AMD EPYC)."]}